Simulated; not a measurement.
{"formula": "Cs2IrO2Cl4", "space_group": "I4/mmm", "property": "relaxed structure and formation energy", "method": {"name": "r²SCAN+rVV10", "program": "Our DFT code, and our DFT code for spin–orbit coupling, in r²SCAN's locally collinear form"}, "notes": ["A learned potential took the relaxation's first steps, and DFT finished it. No distortion of lower symmetry was looked for, except any that an order of spins or orbitals brings, so the crystal may be unstable against one.", "The values with spin–orbit coupling rest on a further run, with no atom moved and the spins started along c. All the others leave it out. In our tests on six compounds, our DFT code and VASP differed by 0.01 eV per atom on average in the coupling's effect on the formation energy.", "The hull is built from a list of measured and predicted phases of these elements, in the same method. Most of those were relaxed by a learned potential and then loosely by DFT, which in a few left the potential's cell as it was.", "In our tests the cohesive energies of 22 transition metals missed by 0.4 eV per atom on average, and a compound carries its elements' errors in proportion.", "The formation energy is relative to bcc Cs, fcc Ir, O₂ molecules and Cl₂ molecules.", "Our list of phases has no other structure of this formula, so none was compared.", "r²SCAN+rVV10 can choose the wrong magnetic order, or give one to a crystal that really has none."], "caution": "Some of these results are doubtful; see the notes after them.", "structure": {"cell": {"a": 6.897, "c": 10.204}, "sites": [["Cs", "4d", 0, 0.5, 0.25], ["Ir", "2a", 0, 0, 0], ["O", "4e", 0, 0, 0.1753], ["Cl", "8h", 0.2429, 0.2429, 0]], "relaxed_in": "r²SCAN+rVV10", "before_relaxation": {"source": "a calculated one from the Alexandria database", "space_group": "I4/mmm", "cell": {"a": 7.244, "c": 10.445}, "sites": [["Cs", "4d", 0, 0.5, 0.25], ["Ir", "2a", 0, 0, 0], ["O", "4e", 0, 0, 0.1737], ["Cl", "8h", 0.2333, 0.2333, 0]]}}, "values": {"formation_energy_eV_per_atom": -1.366, "energy_above_hull_meV_per_atom": 102, "cohesive_energy_eV_per_atom": 3.6, "band_gap_eV": 0.25, "gap_is_direct": false, "least_direct_gap_eV": 0.28, "density_g_per_cm3": 4.32, "volume_Å3_per_atom": 26.97, "magnetic_order": "ferromagnetic", "kind_of_order_is_decided_in_this_method": false, "net_moment_μB_per_formula_unit": 1.0, "formation_energy_with_spin_orbit_eV_per_atom": -1.379, "band_gap_with_spin_orbit_eV": 0.3, "dimensions_of_bonding": 3, "is_polar": false, "nearest_neighbours_Å": {"Ir–O": 1.79, "Ir–Cl": 2.37, "Cs–Cl": 3.53}, "neighbours": {"Cs": "8 Cl at 3.53 Å and 4 O at 3.53 Å [distorted CsCl₈O₄ cuboctahedron]", "Ir": "2 O at 1.79 Å (180° apart) and 4 Cl at 2.37 Å [IrO₂Cl₄ octahedron]", "O": "1 Ir at 1.79 Å and 4 Cs at 3.53 Å", "Cl": "1 Ir at 2.37 Å and 4 Cs at 3.53 Å"}, "lowest_mixture_of_other_formulas": [{"formula": "Cs2IrCl6", "space_group": "Fm-3m", "share_of_atoms": 0.5, "formation_energy_eV_per_atom": -1.55, "structure_is_from": "the Materials Project"}, {"formula": "CsCl", "space_group": "Pm-3m", "share_of_atoms": 0.222, "formation_energy_eV_per_atom": -2.341, "structure_is_from": "the Materials Project"}, {"formula": "IrO2", "space_group": "P4_2/mnm", "share_of_atoms": 0.167, "formation_energy_eV_per_atom": -0.987, "structure_is_from": "the Materials Project"}, {"formula": "O2", "space_group": "C2/m", "share_of_atoms": 0.111, "formation_energy_eV_per_atom": -0.068, "structure_is_from": "the Materials Project"}], "energy_above_that_mixture_meV_per_atom": 102}, "notes_on_the_results": {"notes": ["Another state ties with parallel spins, which are shown by convention.", "The magnetic order is undecided, since the lowest states are too close to rank with confidence.", "A distortion to a lower symmetry strains the crystal by up to 1.0% and shifts atoms by up to 0.02 Å, which is averaged out in the structure that is given.", "The band gap is indirect, from the zone-boundary point k = (0, 0, 1) to the zone-boundary point k = (0.5, 0.5, 0). Both edges of the gap belong to the majority spin. The least direct gap within one spin lies at the zone-boundary point k = (0.5, 0.5, 0). Here k is in the reciprocal axes of the conventional cell.", "Spin–orbit coupling changes the gap by at most a third, and on average narrows the direct gaps by under a third of the least one, so the bands are taken not to be inverted by it.", "The two runs' gaps are 0.30 eV with the coupling and 0.27 eV without it. The gap with the coupling is given as it stands, so its difference from the ground state's own gap includes the change of PAW data.", "With spin–orbit coupling, Ir's spin density can point many ways within each atom, and r²SCAN has no unique form for that. The run with it takes the locally collinear form, which follows the spin's direction at each point. The gap and Ir's spin can depend strongly on that choice, and on the code. The projected form, which is our DFT code's default and takes only the spin along one axis, tends to give narrower gaps, and the multicollinear form wider ones. None is known to be the most accurate. We haven't tested this form's energies or densities of states against another code.", "In r²SCAN+rVV10, a gap as narrow as this crystal's is often half the real one, or less."], "on_the_method": {"known_error": "On compounds with a large volume per atom in our tests, it missed measured formation enthalpies by 0.06 eV per atom and volumes by 1.7% on average. Its competing phases and elements may have used any of our builds. Put on one zero, their energies agreed within 0.13 meV per atom in nine of ten, but about one magnetic run in fifty ended in another state."}}, "run_times": {"relaxation_and_ground_state": ["The learned potential PET-MAD, first guess at the structure, which DFT may not use (9 atoms): 14 s on 4 vCPUs (AMD EPYC).", "Our DFT code, r²SCAN+rVV10 single point, 13 runs: from 6 s (9 atoms, 75 k-points, light settings) to 16 s (9 atoms, 75 k-points, spin-polarised, light settings) on 4 vCPUs (Intel Xeon), summing to 2.8 min.", "Our DFT code, r²SCAN+rVV10 single point, 8 runs (spin-polarised): from 5 s (18 atoms, 54 k-points, light settings) to 15 s (18 atoms, 96 k-points) on 16 vCPUs, summing to 80 s.", "Our DFT code, r²SCAN+rVV10 relaxation, 4 runs (9 atoms, spin-polarised): from 10 s (75 k-points, 4 steps) to 20 s (6×6×6 k-mesh, 2 steps) on 16 vCPUs (Intel Xeon), summing to 56 s.", "Our DFT code, r²SCAN+rVV10 single point with band energies, 2 runs (9 atoms, 6×6×6 k-mesh, spin-polarised): 15 s (bands at 95 k-points) and 18 s (bands at 8 k-points) on 16 vCPUs (Intel Xeon).", "Our DFT code, r²SCAN+rVV10 single point with band energies (9 atoms, 4×4×4 k-mesh, bands at 12 k-points, spin-polarised): 37 s on 4 vCPUs (Intel Xeon).", "Our DFT code, r²SCAN+rVV10+SOC single point with band energies (9 atoms, 4×4×4 k-mesh, bands at 12 k-points, with a search for the band edges over many further k-points): 2.0 min on 4 vCPUs (Intel Xeon).", "Together these used 68 vCPU-minutes."]}}